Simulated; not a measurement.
{"formula": "Rb3In3RuO8", "space_group": "R-3m", "property": "altermagnetism and spin splitting", "method": {"name": "r²SCAN", "program": "dft", "known_error": "Its classing of a given order agreed with a second analysis for all 137 antiferromagnets in our tests, so it is as sure as the calculated order and structure."}, "notes": ["These values belong to the calculated collinear order, which may well not be the real one, and another order would have others.", "The remaining notes are on the crystal's structure and ground state.", "r²SCAN can choose the wrong magnetic order, or give one to a crystal that really has none."], "caution": "The crystal's structure or ground state is in some doubt; see the notes after the results.", "values": {"is_altermagnet": false, "largest_spin_moment_within_a_sphere_μB": 1.26}, "structure": {"cell": {"a": 6.541, "c": 19.37}, "sites": [["Rb", "9d", 0.5, 0, 0.5], ["In", "9e", 0.5, 0, 0], ["Ru", "3a", 0, 0, 0], ["O", "6c", 0, 0, 0.2764], ["O", "18h", 0.155, 0.845, 0.0542]], "relaxed_in": "r²SCAN", "starting_structure": "a calculated one from the Alexandria database"}, "ground_state": {"method": "r²SCAN", "program": "dft", "energy_above_hull_meV_per_atom": 25, "magnetic_order": "antiferromagnetic", "kind_of_order_is_decided_in_this_method": false}, "notes_on_the_results": {"notes": ["In the calculated order, spins are opposed in 2/3 of the Ru–Ru pairs at 6.54 Å and in 1/3 at 7.48 Å. The real crystal's pattern can be another.", "It isn't an altermagnet, since a translation takes one spin's atoms to the other's, which makes the two spins' bands the same at every k-point. None of the orders that were searched is one.", "The remaining notes are on the crystal's structure and ground state.", "The magnetic order is undecided, since the lowest states are too close to rank with confidence.", "The gap depends on the order: in r²SCAN and on the same k-points, another state, with a net moment of 2.0 μB per formula unit, has a gap that is 0.07 eV narrower.", "Without a U, the gap in r²SCAN of a compound with moments on an open d shell can be several times too narrow.", "The ground state leaves out spin–orbit coupling, which is strong on Ru, and can change or remove the moments, and with them the order and any gap."]}}